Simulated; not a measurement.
{"formula": "AgScSe2", "space_group": "P-3m1", "property": "refractive index and optical absorption", "method": {"name": "r²SCAN by independent particles, moved to HSE06's gap, without excitons, local fields, phonons or spin–orbit coupling", "program": "dft", "known_error": "In our tests on 54 crystals with direct gaps over 1.2 eV, it missed the refractive index measured below the gap by 3% on average, while Abbe numbers were about a quarter too high, and absorption near the edge was often only half the measured."}, "notes": ["The onsets share the error of HSE06's gap. In our tests on 80 compounds of Cu or Ag, HSE06 missed the measured gap by 0.35 eV on average, and was usually too narrow.", "The remaining notes are on the crystal's structure and ground state.", "r²SCAN puts Cu's and Ag's filled d levels too high, so such a compound's gap is typically 0.6 to 1.1 eV too narrow, and can close."], "caution": "Some of these results are doubtful; see the notes after them.", "structure": {"cell": {"a": 3.896, "c": 6.626}, "sites": [["Ag", "1a", 0, 0, 0], ["Sc", "1b", 0, 0, 0.5], ["Se", "2d", "1/3", "2/3", 0.2683]], "relaxed_in": "r²SCAN", "starting_structure": "a calculated one from the Materials Project"}, "values": {"refractive_index_at_long_wavelengths": 3.0, "electronic_permittivity": 8.98, "refractive_index_at_589_nm": 3.65, "refractive_index_at_589_nm_by_polarisation": {"across c": 3.6, "along c": 3.74}, "birefringence_at_long_wavelengths": 0.004, "birefringence_at_589_nm": 0.135, "abbe_number": null, "onset_of_direct_absorption_at_1_per_μm_eV": 2.2, "onset_above_band_gap_eV": 0.68, "onset_of_direct_absorption_at_10_per_μm_eV": 2.32, "direct_absorption_at_589_nm_per_μm": 0, "efficiency_of_an_ideal_solar_cell_0.5_μm_thick_by_direct_absorption_percent": 11.6}, "ground_state": {"method": "r²SCAN", "program": "dft", "energy_above_hull_meV_per_atom": 0, "magnetic_order": "none"}, "notes_on_the_results": {"notes": ["Every transition is moved up by 0.69 eV, which makes the least direct gap 2.20 eV, as in HSE06. The band gap in HSE06 is 1.52 eV, and without phonons nothing is absorbed between the two.", "The transition across r²SCAN's least direct gap, at L, is allowed: its Kane energy 2|p|²/m is 1.5 eV, as a mean over polarisations (0.80 across c and 3.0 along c).", "Up to 9 eV, the mean ε₂, smoothed, has peaks of 11 at 2.9 eV, 10 at 5.2 eV and 7.5 at 6.4 eV.", "The mean index rises by 0.6557 from 656 to 486 nm, for an Abbe number of 4.1, which doesn't count, since the crystal absorbs at or near those wavelengths.", "Sunlight (AM1.5G) offers 28.4 mA/cm² above the band gap of 1.52 eV, of which a film 500 nm thick on a mirror, with no reflection at its front, absorbs 10.6. With only the radiative loss of a perfect absorber with that gap, a film's efficiency would be 11.6%. That counts only direct absorption. With so indirect a gap a real film also absorbs with a phonon's help, as silicon does, and could be far more efficient.", "Spin–orbit coupling, which is left out, narrows the band gap by 0.14 eV, but hardly changes the least direct one."]}, "run_times": {"this_property": ["HSE06 single point with band energies (4 atoms, 196 k-points, bands at 3 k-points): 41 s on 16 vCPUs (AMD EPYC).", "r²SCAN single point with independent-particle optics, 2 runs (4 atoms, 243 k-points): 4 s (1 k-point for the optics, 13 empty bands) and 4.2 min (23 empty bands) on 4 vCPUs (AMD EPYC).", "Together these used 28 vCPU-minutes."]}}